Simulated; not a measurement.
{"formula": "NiRhIrO6", "space_group": "P-31c", "property": "magnetic ground state among collinear orders", "method": {"name": "r²SCAN+U (U = 2.4 eV on Ni)", "program": "dft", "known_error": "On oxides and halides with a U in our tests, it told rightly whether a magnet has a net moment or is an antiferromagnet in 158 of 184, missed measured ordered moments by 0.3 μB on average, and gave an order to 10 of 11 that really have none. Its competing phases and elements may have used any of our builds. Put on one zero, their energies agreed within 0.13 meV per atom in nine of ten, but about one magnetic run in fifty ended in another state."}, "notes": ["The moments are spins alone, and a site's is that within a sphere whose radius is about 0.4 of its atom's shortest bond. That holds only a third to three quarters of a 4d or 5d ion's spin.", "The values with spin–orbit coupling rest on a further run, with no atom moved and the spins started along c. All the others leave it out.", "The magnetic orders were compared without spin–orbit coupling, which is strong on Rh and Ir, and can change which is lowest."], "caution": "Some of these results are doubtful; see the notes after them.", "values": {"magnetic_order": "ferrimagnetic", "kind_of_order_is_decided_in_this_method": true, "net_moment_μB_per_formula_unit": 2.0, "magnetisation_T": 0.25, "site_moments_μB": {"Ni": -1.6, "Rh": 0.56, "Ir": 0.89, "O": 0.26}, "spin_polarisation_at_fermi_level_percent": -98, "whole_band_gap_of_the_insulating_spin_eV": 2.33, "with_spin_orbit": {"sizes_of_spin_moments_μB": {"Ni": 1.61, "Rh": 0.55, "Ir": 0.81, "O": 0.25}, "net_spin_moment_μB_per_formula_unit": 1.78}, "without_it_on_the_same_k_points": {"sizes_of_spin_moments_μB": {"Ni": 1.6, "Rh": 0.56, "Ir": 0.89, "O": 0.26}, "net_spin_moment_μB_per_formula_unit": 2.0}, "list_of_orders": [{"order": "the ground state's order (spins opposed in none of the Ir–Rh pairs at 2.93 Å, all of the Ni–Rh pairs at 3.63 Å and none of the Ni–Ni pairs at 4.30 Å)", "energy_meV_per_magnetic_atom": -26}, {"order": "spins opposed in 1/3 of the Ir–Rh pairs at 2.93 Å, 1/3 of the Ni–Rh pairs at 3.63 Å and none of the Ni–Ni pairs at 4.30 Å", "energy_meV_per_magnetic_atom": -12.5}, {"order": "spins opposed in none of the Ir–Rh pairs at 2.93 Å, half of the Ni–Rh pairs at 3.63 Å and all of the Ni–Ni pairs at 4.30 Å", "energy_meV_per_magnetic_atom": -7.8}, {"order": "parallel spins", "energy_meV_per_magnetic_atom": 0}]}, "structure": {"cell": {"a": 5.057, "c": 8.558}, "sites": [["Ni", "2b", 0, 0, 0], ["Rh", "2c", "1/3", "2/3", 0.25], ["Ir", "2d", "2/3", "1/3", 0.25], ["O", "12i", 0.004, 0.3502, 0.6273]], "relaxed_in": "r²SCAN+U (U = 2.4 eV on Ni)", "starting_structure": "a calculated one from the Alexandria database"}, "ground_state": {"method": "r²SCAN+U", "program": "dft", "energy_above_hull_meV_per_atom": 114}, "notes_on_the_results": {"notes": ["By their coarse meshes of k-points, the list's energies can be several meV off.", "The polarisation is averaged over about 0.1 eV, and is negative since it favours the minority spin.", "Spins are parallel out to 2.92 Å, and opposed in all of the Ir–Ni pairs at 3.62 Å and in all of the Ni–Rh pairs at 3.62 Å.", "This is the lowest state found from 22 collinear starts. The list's distances and energies, per Ni or Rh or Ir atom, are from rougher runs with fewer k-points, on the structure relaxed from parallel spins. With the two compared states relaxed and with the full k-points, this state lies 34 meV per Ni or Rh or Ir atom below parallel spins. The list leaves out further states, from −6.2 up.", "The Ni, Rh and Ir ions lie on a symmetry axis and, by a rough count from the net moment, may have their d level partly filled, and no run started from a Jahn–Teller distortion that alternates from ion to ion. So r²SCAN+U could have missed a gap that needs such a distortion, or an order of the orbitals or charges.", "The electrons with a U may settle in several states, and this is the lowest that a search found in this cell.", "It is a half-metal, with its gap in the majority spin.", "The crystal comes out as a metal with its U, which suits insulators: a U favours moments, and an order of charges or orbitals that would open a gap can be missed."]}}